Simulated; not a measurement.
{"formula": "CsKIn2Cl4", "space_group": "P2/m", "property": "spin–orbit splittings at the band edges", "method": {"name": "r²SCAN with spin–orbit coupling", "program": "dft", "known_error": "In our tests on 11 semiconductors with no atom heavier than tellurium, r²SCAN's split-off energies were typically 5% under the measured ones (in Carrier and Wei, arXiv:cond-mat/0403409), while its gaps are usually too narrow, and its spin splittings have had only one test against measurement (Sakano et al., arXiv:1205.3005)."}, "notes": ["The bands, and so the gap, were made self-consistent with spin–orbit coupling, with no atom moved.", "The crystal has an inversion, which with time reversal keeps every level twofold, so no band's spins are split.", "Coordinates of k are in the reciprocal axes of the conventional cell.", "The remaining notes are on the crystal's structure and ground state.", "The gap of a halide in r²SCAN+rVV10 is typically 25 to 35% too narrow, by our tests."], "values": {"r²SCAN_gap_without_the_coupling_eV": 2.62, "r²SCAN_gap_with_the_coupling_eV": 2.6, "valence_top_at": "zone-boundary point k = (0, 0.5, 0.5)", "conduction_bottom_at": "zone-boundary point k = (0.5, 0, 0)", "valence_spin_splitting_meV": 0, "valence_spin_splitting_coefficient_α_eV_Å": 0, "conduction_spin_splitting_meV": 0, "conduction_spin_splitting_coefficient_α_eV_Å": 0}, "structure": {"cell": {"a": 7.868, "b": 4.582, "c": 7.999, "beta": 109.57}, "sites": [["Cs", "1a", 0, 0, 0], ["K", "1f", 0, 0.5, 0.5], ["In", "1e", 0.5, 0.5, 0], ["In", "1g", 0.5, 0, 0.5], ["Cl", "2m", 0.2525, 0, 0.7378], ["Cl", "2n", 0.2626, 0.5, 0.2692]], "relaxed_in": "r²SCAN+rVV10", "starting_structure": "a calculated one from the Alexandria database"}, "ground_state": {"method": "r²SCAN+rVV10", "program": "dft", "energy_above_hull_meV_per_atom": 125, "magnetic_order": "none"}, "notes_on_the_results": {"notes": ["Without the coupling, neither edge is a threefold level that lies clear of the other bands, so no split-off energy is given."]}, "run_times": {"this_property": ["r²SCAN single point, 2 runs (8 atoms): 9 s (32 k-points) and 15 s (128 k-points) on 4 vCPUs (Intel Xeon).", "r²SCAN single point with band energies, 2 runs (8 atoms, 32 k-points): 18 s (bands at 53 k-points) and 21 s (bands at 100 k-points) on 4 vCPUs (Intel Xeon).", "r²SCAN+SOC single point with band energies (8 atoms, 32 k-points, with a search for the band edges over many further k-points): 12 s on 16 vCPUs (Intel Xeon).", "Together these used 7.4 vCPU-minutes."]}}